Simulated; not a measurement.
{"film": "amorphous Ga–Zn oxide (Ga:Zn = 5:1)", "defect": "one H in an oxygen vacancy", "method": "Plane-wave PAW DFT in VASP 6.6.1, with the potentials In_d, Ga_d_GW, Zn, O and H, at 450 eV, in a periodic amorphous cell of about 72 metal atoms, made self-consistent at the one k-point (¼, ¼, ¼). Each run begins with a rough one in PBEsol, which in a charged cell gives a BRMIX warning, as it starts from neutral atoms. Every run is a single point at a structure that r²SCAN relaxed in our DFT code, in a cell that a learned potential had quenched. A defect's structure is a minimum from a search about one site. It needn't be the lowest there, nor its charge the stable one. The cell has one defect for about 100 O, and a uniform background cancels any charge. Its O are matched to the perfect film's by the least movement, which also names any vacant site, and a distance from the defect is from the nearest of that site and its H. r²SCAN and LAK are meta-GGAs, and HSE06 is a screened hybrid. A shift is a core electron's binding energy, as XPS sees it, less its element's mean in the perfect cell. An initial-state shift has no hole, and is that of the depth of r²SCAN's 1s level, for the metals too. A shift with the hole comes from the cost in total energy of taking an electron from one atom's O 1s, In 3d, Ga 2p or Zn 2p shell and out of the cell, while the valence electrons relax, without spin, and the atoms and the other core electrons are held. That cost less the 1s level's depth is set against its mean over eight O, or two atoms of that metal, drawn at random from the perfect cell, and the difference is added to the initial-state shift. A defect's cell is aligned with the perfect one on the levels of the half of the atoms that lie furthest from the defect. The atoms described are any hydroxyl's O, the nearest metal to any H on metal and, where electrons are trapped, the nearby metal or pair of metals whose spheres gain most s electrons in r²SCAN. Beside an H, those must also match the metals that hold the electrons in our DFT code. If that leaves no O or no metal, the most changed one is added, which is that within 4 Å whose 1s level the defect moves most, up or down. In, Ga and Zn count as bonded to O within 2.65, 2.35 and 2.5 Å, and to H within 2.45, 2.2 and 2.25, and H to O within 1.3.", "film's_making": "The film is modelled by 8 cubic, periodic and stoichiometric cells of 174 atoms, with no surface and no hydrogen of their own. A learned potential cooled each from a melt, at 10 K/ps from 1,900 to 700 K, at no pressure. r²SCAN relaxed the cells to zero pressure, though a cube keeps a shear stress of about 1 GPa, and aged them: it put a vacancy (neutral, and +2) or a proton at each O, or a hydride beside each metal atom, relaxed, undid that and relaxed again, and kept any form that was over 0.04 eV lower with no O–O or metal–metal bond. A wider search can still find lower ones. A sputtered or ALD film isn't made so, and its structure may differ.", "known_errors": "An initial-state shift can have the wrong sign beside a defect: in our first 450 or so defects, r²SCAN's hole added 0.4 to 1.0 eV at a hydroxyl, and took 0.3 to 1.0 eV from a metal with trapped electrons, 0.2 ± 0.1 from a hydride's metal and 0.1 ± 0.2 from an O beside a vacancy. Beside a charged defect that was alone, with no free carriers, the shifts would be roughly 0.2 eV higher for each positive charge and lower for each negative one, which can be 100% of them, and that isn't added. The few drawn atoms leave the zero of the shifts with a hole unsure by about 0.04 eV, or 8% of a shift of 0.5 eV. In five defects' cells, a cutoff of 600 eV or four k-points moved r²SCAN's shifts by at most 0.01 eV, or 2% of their mean size. Between gases, such shifts were within about 5% of those of PySCF with all electrons, though each metal had only two or three gases. No larger cell was tried, and no second code has repeated a film.", "lab_check": "Against hydroxyls' measured O 1s shifts in eight crystalline hydroxides and oxyhydroxides, r²SCAN's were 14% (0.16 eV) off on average, mostly too small, which passes our bar of 25%. LAK's and HSE06's were 12% off. In amorphous InGaZnO₄, ZnGa₂O₄ and ZnAl₂O₄, seven separations of O 1s from a metal's line, less the same in that metal's own oxide, were 92% (0.23 eV) off in r²SCAN, which misses that bar, though the sources themselves scatter by 0.1 to 0.3 eV. The shifts of metal–metal bonds in GaSe and InSe had the right sign and were 33% too small, but are too few for a test. No shift at a vacancy or a hydride was checked.", "series": "XPS shifts: single H atoms in oxygen vacancies in amorphous Ga–Zn oxide (Ga:Zn = 5:1)", "cell": {"name": "cell 2, site 108", "atoms_with_no_defect": "Ga60 Zn12 O102", "side_Å": 12.89, "film's_density_g/cm³": 5.2}, "charge": "+1", "hydrogen_is": "H on metal", "metals_about_the_vacant_site_in_the_perfect_film": "Ga3", "atoms_within_4_Å_of_the_defect_or_described_below,_by_their_numbers_in_this_cell,_xyz_in_Å": "the vacant site: 0.26 -1.26 0.32; H 173: 0.00 0.00 0.00; Ga 47: -1.37 -0.85 0.06; Ga 8: 1.63 -0.21 -0.33; O 157: 2.07 -1.46 0.89; Ga 20: 0.98 -1.77 2.34; O 125: -1.34 -2.48 -0.59; O 85: 2.14 1.36 0.44; O 74: -2.48 0.39 -0.77; O 88: -2.17 -0.49 1.67; O 82: -0.79 2.72 -0.02; O 117: -0.76 -2.54 2.64; O 153: 1.90 -0.43 -2.09; Ga 4: -1.76 2.05 -1.40; O 119: 1.17 -0.08 3.07; Zn 71: 1.07 2.97 0.27; O 104: 1.58 -3.36 -1.75; O 127: -0.64 1.64 -2.76; Ga 51: 2.38 1.15 2.28; Ga 27: 1.39 -2.06 -2.92; Ga 41: -1.63 -2.61 -2.36; O 123: 1.63 -3.33 3.07; O 137: -0.38 -1.67 -3.35; Ga 23: -3.53 0.77 1.25; Ga 35: -2.42 -1.72 3.07; O 107: 0.73 -5.04 1.34; Zn 61: -0.35 0.11 -3.96; Ga 15: -0.36 -4.40 2.72", "atoms": [{"line": "O 1s of atom 125", "is": "the most changed O within 4 Å", "neighbours_(and_how_many_O_each_metal_has)": "Ga at 1.76 Å (3 O), Ga at 1.79 Å (4 O)", "from_the_defect_Å": 2.21, "in_the_perfect_film": "Ga at 1.83 Å (4 O), Ga at 1.87 Å (4 O), Ga at 1.95 Å (5 O)", "moved_from_there_Å": 1.43, "initial-state_shift_in_r²SCAN_eV": -0.5, "of_which_the_change_from_the_perfect_film_eV": -1.1, "shift_with_the_hole_eV": {"r²SCAN": -0.54, "LAK": -0.52, "HSE06": -0.54}}, {"line": "Ga 2p of atom 47", "is": "the nearest metal to an H on metal", "neighbours": "O at 1.76, 1.84 and 1.86 Å; H at 1.62 Å; nearest metal Ga at 2.95 Å", "from_the_defect_Å": 1.62, "in_the_perfect_film": "O at 1.79, 1.82, 1.83 and 1.83 Å; nearest metal Ga at 2.77 Å", "moved_from_there_Å": 0.15, "initial-state_shift_in_r²SCAN_eV": 0.37, "of_which_the_change_from_the_perfect_film_eV": 0.38, "shift_with_the_hole_eV": {"r²SCAN": 0.19, "LAK": 0.17, "HSE06": 0.22}}], "other_atoms_within_4_Å": {"columns": "the atom (and its neighbours), its distance from the defect in Å, its initial-state shift in r²SCAN, and the change in that from the perfect film, in eV", "rows": ["Ga 8 (3 O and 1 H, was 4 O) 1.67 0.52 0.34", "O 157 (Ga2Zn, was Ga3Zn) 1.91 0.21 0.31", "Ga 20 (4 O, was 5 O) 2.20 0.67 0.15", "O 85 (Ga2Zn) 2.57 0.45 0.35", "O 74 (Ga4, was Ga3) 2.63 0.47 0.77", "O 88 (Ga3) 2.79 0.57 0.55", "O 82 (GaZn2) 2.83 -0.66 0.23", "O 117 (Ga3) 2.83 0.87 0.45", "O 153 (Ga2Zn) 2.85 0.55 0.20", "Ga 4 (4 O) 3.04 -0.63 0.32", "O 119 (Ga3) 3.13 0.66 0.17", "Zn 71 (4 O) 3.17 0.32 0.47", "O 104 (Ga2) 3.23 -0.90 0.01", "O 127 (Ga2Zn) 3.27 -0.54 0.15", "Ga 51 (4 O) 3.49 0.48 0.14", "Ga 27 (4 O) 3.52 -0.40 0.03", "Ga 41 (4 O) 3.54 -0.30 -0.57", "O 123 (Ga4, was Ga3) 3.70 0.20 -0.02", "O 137 (Ga2Zn) 3.75 0.23 0.06", "Ga 23 (5 O) 3.82 0.58 0.40", "Ga 35 (4 O) 3.87 0.60 0.45", "O 107 (Ga3) 3.94 0.14 -0.07", "Zn 61 (3 O, was 4 O) 3.97 0.41 0.47", "Ga 15 (5 O, was 4 O) 3.99 0.37 0.07"]}, "initial-state_shifts_in_r²SCAN_of_the_cell's_101_O": {"mean_change_from_the_perfect_film_of_the_14_within_4_Å_eV": 0.15, "greatest_eV": {"here": 0.93, "at_the_same_sites_in_the_perfect_film": 0.69}, "number_over_+0.8_eV": {"here": 2, "at_the_same_sites_in_the_perfect_film": 0}}, "rough_addition_to_the_shifts_beside_the_defect_if_it_were_alone,_with_no_background_or_free_carriers,_as_a_point_charge_in_the_film's_calculated_static_permittivity_eV": 0.24, "mean_seconds_for_one_hole_on_16_vCPUs,_with_the_last_two_starting_from_r²SCAN's_orbitals": {"the start in PBEsol": 188, "r²SCAN": 227, "LAK": 256, "HSE06": 2421}, "run_times": ["r²SCAN ground state, with core levels and field gradients, in VASP, 2 runs (174 atoms): 351 to 493 s each on 16 vCPUs (AMD EPYC, Intel Xeon).", "single points with a core hole in r²SCAN, then LAK, then HSE06, in VASP, 2 runs (174 atoms): 3,037 to 3,147 s each on 16 vCPUs (AMD EPYC).", "LAK ground state, with core levels and field gradients, in VASP (174 atoms): 586 s on 16 vCPUs (Intel Xeon).", "HSE06 ground state, with core levels and field gradients, in VASP (174 atoms): 4,430 s on 16 vCPUs (AMD EPYC)."]}